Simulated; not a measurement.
{"formula": "Y6CN2", "space_group": "C2/m", "property": "magnetic ground state among collinear orders", "method": {"name": "r²SCAN+rVV10", "program": "dft", "known_error": "On metals with no moment on V to Ni or in an f shell in our tests, it told rightly whether a magnet has a net moment or is an antiferromagnet in 4 of 7, gave moments to 7 of 18 that have no magnetic order, and made weak magnets' moments several times too large. Its competing phases and elements may have used one too. Put on one zero, their energies agreed within 0.13 meV per atom in nine of ten, but about one magnetic run in fifty ended in another state."}, "notes": ["The moments are spins alone, and a site's is that within a sphere whose radius is about 0.4 of its atom's shortest bond.", "A label such as Y1 counts that element's sites, in the structure's order."], "caution": "Some of these results are doubtful; see the notes after them.", "structure": {"cell": {"a": 13.415, "b": 3.548, "c": 8.554, "beta": 106.98}, "sites": [["Y", "4i", 0.0372, 0, 0.2995], ["Y", "4i", 0.2966, 0, 0.3711], ["Y", "4i", 0.368, 0, 0.9626], ["C", "2a", 0, 0, 0], ["N", "4i", 0.3315, 0, 0.6621]], "relaxed_in": "r²SCAN+rVV10", "starting_structure": "a calculated one from the Alexandria database"}, "values": {"magnetic_order": "antiferromagnetic", "kind_of_order_is_decided_in_this_method": true, "net_moment_μB_per_formula_unit": 0.0, "site_moments_μB": {"Y1": [0.13, -0.13], "Y2": [0.13, -0.13], "Y3": [0.12, -0.12], "C": [0.09, -0.09], "N": [0.04, -0.04]}, "list_of_orders": [{"order": "the ground state's order", "energy_meV_per_magnetic_atom": -25}, {"order": "parallel spins", "energy_meV_per_magnetic_atom": 0}, {"order": "no moments", "energy_meV_per_magnetic_atom": 55}]}, "ground_state": {"method": "r²SCAN+rVV10", "program": "dft", "energy_above_hull_meV_per_atom": 40}, "notes_on_the_results": {"notes": ["By their coarse meshes of k-points, the list's energies can be several meV off.", "Spins are parallel out to 3.57 Å, and opposed in all of the Y1–Y1 pairs at 3.84 Å and in all of the Y3–Y3 pairs at 3.84 Å. The pairs that N bridges at over 140° are Y–N–Y at 4.88 Å (179 to 180°), all parallel. Only some starts reach its moments, and DFT often gives such a metal moments that the real one lacks, so this one's may not be real.", "This is the lowest state found from seven collinear starts. The list's distances and energies, per Y, are from rougher runs with fewer k-points, on the structure relaxed from parallel spins. With the two compared states relaxed and with the full k-points, this state lies 31 meV per Y below parallel spins. The list leaves out further states, from −3.7 up."]}}